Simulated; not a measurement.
{"formula": "ZnGa2S4", "space_group": "I-42m", "property": "band gap", "method": {"name": "HSE06, without phonons or spin–orbit coupling, but for the values that name the coupling", "program": "dft", "known_error": "In our tests on 150 semiconductors to which it gave 1 to 4 eV, HSE06 missed the measured gap by 0.3 eV on average, and was up to about 1 eV too narrow in ionic ones."}, "caution": "The crystal's structure or ground state is in some doubt; see the notes after the results.", "values": {"band_gap_eV": 3.13, "gap_type": "direct", "valence_top_at": "Γ", "conduction_bottom_at": "Γ", "least_direct_gap_eV": 3.13, "band_gap_with_spin_orbit_eV": 3.1}, "structure": {"cell": {"a": 5.192, "c": 10.801}, "sites": [["Zn", "2a", 0, 0, 0], ["Ga", "4d", 0, 0.5, 0.25], ["S", "8i", 0.2392, 0.2392, 0.377]], "relaxed_in": "r²SCAN", "starting_structure": "a calculated one from the Alexandria database"}, "ground_state": {"method": "r²SCAN", "program": "dft", "energy_above_hull_meV_per_atom": 9, "band_gap_eV": 2.49, "magnetic_order": "none"}, "notes_on_the_results": {"notes": ["The gap with spin–orbit coupling is HSE06's, less the 0.03 eV that the coupling takes from the gap in r²SCAN on this structure.", "The remaining notes are on the crystal's structure and ground state.", "The crystal lies 9 meV per atom above another structure of this formula, one from the Materials Project in space group I-4."]}, "run_times": {"this_property": ["HSE06 single point with band energies (7 atoms, 75 k-points, bands at 3 k-points): 14 s on 16 vCPUs (AMD EPYC).", "r²SCAN+SOC single point with band energies (7 atoms, 75 k-points, with a search for the band edges over many further k-points): 13 s on 16 vCPUs (AMD EPYC).", "Together these used 7.2 vCPU-minutes.", "Of these, the runs added for a study of the band edges with spin–orbit coupling (methods run: r²SCAN+SOC) used 3.5 vCPU-minutes.", "A calculation may also rest on runs that weren't added for it."]}}